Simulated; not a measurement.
{"formula": "Ag2Zn3Al", "space_group": "C2/m", "property": "relaxed structure and formation energy", "method": {"name": "r²SCAN", "program": "dft", "known_error": "On alloys and other crystals with few anions or none in our tests, it missed measured formation enthalpies by 0.05 eV per atom and volumes by 1.5% on average. Its competing phases and elements may have used any of our builds. Put on one zero, their energies agreed within 0.13 meV per atom in nine of ten, but about one magnetic run in fifty ended in another state."}, "notes": ["A learned potential took the relaxation's first steps, and DFT finished it. No distortion of lower symmetry was looked for, except any that an order of spins or orbitals brings, so the crystal may be unstable against one.", "The hull is built from a list of measured and predicted phases of these elements, in the same method. Most of those were relaxed by a learned potential and then loosely by DFT, which in a few left the potential's cell as it was.", "In our tests the cohesive energies of 22 transition metals missed by 0.4 eV per atom on average, and a compound carries its elements' errors in proportion.", "The states at the Fermi level are averaged over about 0.1 eV.", "A label such as Ag1 counts that element's sites, in the structure's order.", "The formation energy is relative to fcc Ag, hcp Zn and fcc Al.", "Our list of phases has no other structure of this formula, so none was compared."], "structure": {"cell": {"a": 17.703, "b": 2.899, "c": 7.842, "beta": 106.34}, "sites": [["Ag", "4i", 0.0705, 0, 0.1317], ["Ag", "4i", 0.3054, 0, 0.6291], ["Zn", "4i", 0.0691, 0, 0.7694], ["Zn", "4i", 0.3127, 0, 0.2943], ["Zn", "4i", 0.4449, 0, 0.572], ["Al", "4i", 0.3135, 0, 0.9672]], "relaxed_in": "r²SCAN", "before_relaxation": {"source": "a calculated one from the Alexandria database", "space_group": "C2/m", "cell": {"a": 17.988, "b": 2.908, "c": 7.986, "beta": 105.83}, "sites": [["Ag", "4i", 0.0708, 0, 0.1301], ["Ag", "4i", 0.3054, 0, 0.6292], ["Zn", "4i", 0.0702, 0, 0.7746], ["Zn", "4i", 0.3127, 0, 0.2935], ["Zn", "4i", 0.4449, 0, 0.5731], ["Al", "4i", 0.3117, 0, 0.9646]]}}, "values": {"formation_energy_eV_per_atom": 0.045, "energy_above_hull_meV_per_atom": 89, "cohesive_energy_eV_per_atom": 2.25, "band_gap_eV": 0.0, "states_at_fermi_level_per_eV_per_atom": 0.28, "unenhanced_sommerfeld_coefficient_mJ_per_K2_per_mol_of_atoms": 0.66, "density_g_per_cm3": 7.55, "volume_Å3_per_atom": 16.09, "magnetic_order": "none", "dimensions_of_bonding": 3, "is_polar": false, "nearest_neighbours_Å": {"Zn–Zn": 2.51, "Zn–Al": 2.57, "Ag–Al": 2.62, "Ag–Ag": 2.76}, "neighbours": {"Ag1": "5 Ag (1 at 2.76, 2 at 2.85 and 2 at 2.90 Å), 4 Zn (1 at 2.79, 2 at 2.82 and 1 at 2.83 Å) and 2 Al at 2.80 Å", "Ag2": "1 Al at 2.62 Å, 4 Zn (1 at 2.63, 1 at 2.66 and 2 at 2.75 Å) and 6 Ag (2 at 2.80, 2 at 2.85 and 2 at 2.90 Å)", "Zn1": "8 Zn at 2.71 to 2.99 Å, 2 Ag at 2.79 and 2.83 Å and 2 Al at 2.88 Å", "Zn2": "3 Al (1 at 2.57 and 2 at 2.95 Å), 3 Ag (1 at 2.66 and 2 at 2.75 Å) and 5 Zn (3 at 2.71 and 2 at 2.90 Å)", "Zn3": "8 Zn at 2.51 to 2.99 Å and 3 Ag (1 at 2.63 and 2 at 2.82 Å)", "Al": "5 Zn (1 at 2.57, 2 at 2.88 and 2 at 2.95 Å), 3 Ag (1 at 2.62 and 2 at 2.80 Å) and 4 Al (2 at 2.84 and 2 at 2.90 Å) [cuboctahedron]"}, "lowest_mixture_of_other_formulas": [{"formula": "AgZn2", "space_group": "Fd-3m", "share_of_atoms": 0.75, "formation_energy_eV_per_atom": -0.048, "structure_is_by_analogy": true}, {"formula": "AgAl", "space_group": "Pmmn", "share_of_atoms": 0.167, "formation_energy_eV_per_atom": -0.043, "structure_is_from": "Alexandria"}, {"formula": "Al", "share_of_atoms": 0.083}], "energy_above_that_mixture_meV_per_atom": 89}, "notes_on_the_results": {"notes": ["No lower state came from starting with parallel spins."]}, "run_times": {"relaxation_and_ground_state": ["The learned potential PET-MAD, first guess at the structure, which DFT may not use (12 atoms): 15 s on 4 vCPUs (Intel Xeon).", "r²SCAN single point, 2 runs (12 atoms): 15 s (192 k-points, light settings) and 20 s (60 k-points, spin-polarised) on 4 vCPUs (Intel Xeon).", "r²SCAN single point, 3 runs (12 atoms): from 12 s to 20 s (both of those: 192 k-points, spin-polarised, light settings) on 16 vCPUs (Intel Xeon), summing to 48 s.", "r²SCAN relaxation, 2 runs (12 atoms, 5 steps): 17 s (225 k-points) and 29 s (560 k-points) on 16 vCPUs (Intel Xeon).", "r²SCAN single point with band energies (12 atoms, 300 k-points, bands at 354 k-points): 33 s on 16 vCPUs (Intel Xeon).", "Together these used 37 vCPU-minutes."]}}